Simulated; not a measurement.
{"formula": "Cu2P2O7", "space_group": "C2/c", "property": "infrared spectrum", "method": {"name": "r²SCAN, from the harmonic vibrations at Γ and the Born charges, with those charges from Berry phases, and with the electronic permittivity in HSE06", "program": "dft", "known_error": "In our tests of r²SCAN on 200 measured infrared and Raman lines of 41 crystals, half of the frequencies were within 1.6% and nine in ten within 7%, soft ones worst, but no intensity was compared with a measurement; none of those tests was on a magnet."}, "notes": ["In our tests HSE06's electronic permittivity was 5% below the measured one in MnO, and 7 to 25% below PBEsol+U's in four oxides.", "By symmetry, the optical modes are 16Ag + 17Bg, seen in Raman spectra alone; and 15Au + 15Bu, seen in infrared spectra alone.", "Only a few kinds of bond are examined in naming a mode's motion, so it may also stretch others.", "The lines are at their harmonic, transverse frequencies. Stability away from Γ wasn't calculated. Intensities are areas, averaged over directions and for a mole of the formula as it's written. A relative one has the largest as 100, and is null where symmetry forbids the line. Brackets give the direction of the field that is absorbed. Only the main shares of the kinetic energy are given.", "The remaining notes are on the crystal's structure and ground state.", "r²SCAN can choose the wrong magnetic order, or give one to a crystal that really has none."], "caution": "Some of these results are doubtful; see the notes after them.", "structure": {"cell": {"a": 7.034, "b": 8.111, "c": 9.225, "beta": 110.72}, "sites": [["Cu", "8f", 0.0244, 0.1867, 0.4915], ["P", "8f", 0.1925, 0.4887, 0.7067], ["O", "4e", 0, 0.5599, 0.25], ["O", "8f", 0.1277, 0.0009, 0.137], ["O", "8f", 0.164, 0.3509, 0.121], ["O", "8f", 0.2229, 0.3432, 0.6134]], "relaxed_in": "r²SCAN", "starting_structure": "a measured one from the Crystallography Open Database"}, "values": {"infrared_active_lines": 30, "strongest_line_cm-1": 1022, "its_intensity_km_per_mol": 2147, "total_intensity_km_per_mol": 8661, "highest_polar_longitudinal_frequency_cm-1": 1276, "lines": [{"frequency_cm-1": 73, "symmetry": "Ag", "relative_intensity": null, "raman_active": true, "kinetic_energy": "O 57%, Cu 33%"}, {"frequency_cm-1": 89, "symmetry": "Au (∥ b)", "relative_intensity": 0, "raman_active": false, "kinetic_energy": "O 73%, Cu 21%", "motion": "bends P₂O₇ groups"}, {"frequency_cm-1": 102, "symmetry": "Bu (⊥ b)", "relative_intensity": 3, "raman_active": false, "kinetic_energy": "O 61%, Cu 30%"}, {"frequency_cm-1": 107, "symmetry": "Au (∥ b)", "relative_intensity": 0, "raman_active": false, "kinetic_energy": "Cu 76%, O 23%"}, {"frequency_cm-1": 109, "symmetry": "Bg", "relative_intensity": null, "raman_active": true, "kinetic_energy": "O 41%, Cu 40%, P 19%"}, {"frequency_cm-1": 111, "symmetry": "Ag", "relative_intensity": null, "raman_active": true, "kinetic_energy": "O 81%"}, {"frequency_cm-1": 123, "symmetry": "Bg", "relative_intensity": null, "raman_active": true, "kinetic_energy": "Cu 58%, O 33%"}, {"frequency_cm-1": 133, "symmetry": "Bg", "relative_intensity": null, "raman_active": true, "kinetic_energy": "O 77%", "motion": "bends P₂O₇ groups"}, {"frequency_cm-1": 139, "symmetry": "Ag", "relative_intensity": null, "raman_active": true, "kinetic_energy": "Cu 64%, O 33%"}, {"frequency_cm-1": 157, "symmetry": "Bg", "relative_intensity": null, "raman_active": true, "kinetic_energy": "Cu 62%, O 29%"}, {"frequency_cm-1": 159, "symmetry": "Bu (⊥ b)", "relative_intensity": 1, "raman_active": false, "kinetic_energy": "O 54%, Cu 42%"}, {"frequency_cm-1": 165, "symmetry": "Bu (⊥ b)", "relative_intensity": 3, "raman_active": false, "kinetic_energy": "Cu 56%, O 34%"}, {"frequency_cm-1": 195, "symmetry": "Ag", "relative_intensity": null, "raman_active": true, "kinetic_energy": "Cu 63%, O 28%"}, {"frequency_cm-1": 206, "symmetry": "Au (∥ b)", "relative_intensity": 5, "raman_active": false, "kinetic_energy": "O 78%, Cu 20%", "motion": "bends P₂O₇ groups"}, {"frequency_cm-1": 211, "symmetry": "Ag", "relative_intensity": null, "raman_active": true, "kinetic_energy": "Cu 63%, O 25%"}, {"frequency_cm-1": 211, "symmetry": "Au (∥ b)", "relative_intensity": 0, "raman_active": false, "kinetic_energy": "O 51%, Cu 41%"}, {"frequency_cm-1": 219, "symmetry": "Bg", "relative_intensity": null, "raman_active": true, "kinetic_energy": "O 89%", "motion": "turns P₂O₇ groups"}, {"frequency_cm-1": 263, "symmetry": "Au (∥ b)", "relative_intensity": 0, "raman_active": false, "kinetic_energy": "Cu 52%, O 37%"}, {"frequency_cm-1": 265, "symmetry": "Bg", "relative_intensity": null, "raman_active": true, "kinetic_energy": "Cu 88%"}, {"frequency_cm-1": 276, "symmetry": "Bu (⊥ b)", "relative_intensity": 1, "raman_active": false, "kinetic_energy": "O 73%, Cu 23%", "motion": "turns P₂O₇ groups"}, {"frequency_cm-1": 295, "symmetry": "Bg", "relative_intensity": null, "raman_active": true, "kinetic_energy": "O 63%, P 30%", "motion": "shifts P₂O₇ groups"}, {"frequency_cm-1": 297, "symmetry": "Ag", "relative_intensity": null, "raman_active": true, "kinetic_energy": "O 73%, Cu 17%"}, {"frequency_cm-1": 315, "symmetry": "Bu (⊥ b)", "relative_intensity": 15, "raman_active": false, "kinetic_energy": "O 50%, Cu 42%"}, {"frequency_cm-1": 323, "symmetry": "Ag", "relative_intensity": null, "raman_active": true, "kinetic_energy": "O 73%, Cu 24%"}, {"frequency_cm-1": 341, "symmetry": "Au (∥ b)", "relative_intensity": 0, "raman_active": false, "kinetic_energy": "O 88%", "motion": "bends P₂O₇ groups"}, {"frequency_cm-1": 341, "symmetry": "Bg", "relative_intensity": null, "raman_active": true, "kinetic_energy": "O 86%", "motion": "bends P₂O₇ groups"}, {"frequency_cm-1": 350, "symmetry": "Bu (⊥ b)", "relative_intensity": 0, "raman_active": false, "kinetic_energy": "O 72%, P 27%", "motion": "bends P₂O₇ groups"}, {"frequency_cm-1": 351, "symmetry": "Ag", "relative_intensity": null, "raman_active": true, "kinetic_energy": "O 83%", "motion": "bends P₂O₇ groups"}, {"frequency_cm-1": 378, "symmetry": "Au (∥ b)", "relative_intensity": 2, "raman_active": false, "kinetic_energy": "O 68%, P 18%", "motion": "bends P₂O₇ groups"}, {"frequency_cm-1": 378, "symmetry": "Bg", "relative_intensity": null, "raman_active": true, "kinetic_energy": "O 95%", "motion": "bends P₂O₇ groups"}, {"frequency_cm-1": 389, "symmetry": "Bu (⊥ b)", "relative_intensity": 1, "raman_active": false, "kinetic_energy": "O 91%", "motion": "bends P₂O₇ groups"}, {"frequency_cm-1": 411, "symmetry": "Bu (⊥ b)", "relative_intensity": 2, "raman_active": false, "kinetic_energy": "O 86%", "motion": "turns P₂O₇ groups"}, {"frequency_cm-1": 412, "symmetry": "Bg", "relative_intensity": null, "raman_active": true, "kinetic_energy": "O 61%, Cu 27%", "motion": "turns P₂O₇ groups"}, {"frequency_cm-1": 416, "symmetry": "Ag", "relative_intensity": null, "raman_active": true, "kinetic_energy": "O 76%"}, {"frequency_cm-1": 418, "symmetry": "Au (∥ b)", "relative_intensity": 11, "raman_active": false, "kinetic_energy": "O 67%, Cu 25%", "motion": "stretches Cu–O"}, {"frequency_cm-1": 473, "symmetry": "Ag", "relative_intensity": null, "raman_active": true, "kinetic_energy": "O 93%", "motion": "bends P₂O₇ groups"}, {"frequency_cm-1": 476, "symmetry": "Au (∥ b)", "relative_intensity": 0, "raman_active": false, "kinetic_energy": "O 92%", "motion": "bends P₂O₇ groups"}, {"frequency_cm-1": 507, "symmetry": "Au (∥ b)", "relative_intensity": 0, "raman_active": false, "kinetic_energy": "O 69%, P 29%", "motion": "bends P₂O₇ groups"}, {"frequency_cm-1": 509, "symmetry": "Bu (⊥ b)", "relative_intensity": 5, "raman_active": false, "kinetic_energy": "O 60%, P 33%", "motion": "bends P₂O₇ groups"}, {"frequency_cm-1": 526, "symmetry": "Ag", "relative_intensity": null, "raman_active": true, "kinetic_energy": "O 59%, P 37%", "motion": "bends P₂O₇ groups"}, {"frequency_cm-1": 533, "symmetry": "Bg", "relative_intensity": null, "raman_active": true, "kinetic_energy": "O 62%, P 35%", "motion": "bends P₂O₇ groups"}, {"frequency_cm-1": 536, "symmetry": "Bu (⊥ b)", "relative_intensity": 37, "raman_active": false, "kinetic_energy": "O 65%, P 32%", "motion": "bends P₂O₇ groups"}, {"frequency_cm-1": 554, "symmetry": "Bg", "relative_intensity": null, "raman_active": true, "kinetic_energy": "O 71%, P 27%", "motion": "bends P₂O₇ groups"}, {"frequency_cm-1": 580, "symmetry": "Bg", "relative_intensity": null, "raman_active": true, "kinetic_energy": "O 81%, P 18%", "motion": "bends P₂O₇ groups"}, {"frequency_cm-1": 602, "symmetry": "Au (∥ b)", "relative_intensity": 14, "raman_active": false, "kinetic_energy": "O 81%, P 19%", "motion": "bends P₂O₇ groups"}, {"frequency_cm-1": 602, "symmetry": "Ag", "relative_intensity": null, "raman_active": true, "kinetic_energy": "O 76%, P 21%", "motion": "bends P₂O₇ groups"}, {"frequency_cm-1": 615, "symmetry": "Bu (⊥ b)", "relative_intensity": 0, "raman_active": false, "kinetic_energy": "O 79%", "motion": "bends P₂O₇ groups"}, {"frequency_cm-1": 715, "symmetry": "Ag", "relative_intensity": null, "raman_active": true, "kinetic_energy": "P 62%, O 38%", "motion": "stretches P–O symmetrically"}, {"frequency_cm-1": 721, "symmetry": "Au (∥ b)", "relative_intensity": 2, "raman_active": false, "kinetic_energy": "P 61%, O 38%", "motion": "stretches P–O symmetrically"}, {"frequency_cm-1": 922, "symmetry": "Bu (⊥ b)", "relative_intensity": 57, "raman_active": false, "kinetic_energy": "O 80%, P 20%", "motion": "stretches P–O"}, {"frequency_cm-1": 953, "symmetry": "Bg", "relative_intensity": null, "raman_active": true, "kinetic_energy": "O 84%, P 15%", "motion": "stretches P–O"}, {"frequency_cm-1": 975, "symmetry": "Au (∥ b)", "relative_intensity": 0, "raman_active": false, "kinetic_energy": "O 65%, P 35%", "motion": "stretches P–O"}, {"frequency_cm-1": 1017, "symmetry": "Ag", "relative_intensity": null, "raman_active": true, "kinetic_energy": "O 66%, P 34%", "motion": "stretches P–O antisymmetrically"}, {"frequency_cm-1": 1022, "symmetry": "Bu (⊥ b)", "relative_intensity": 100, "raman_active": false, "kinetic_energy": "O 66%, P 34%", "motion": "stretches P–O antisymmetrically"}, {"frequency_cm-1": 1060, "symmetry": "Au (∥ b)", "relative_intensity": 19, "raman_active": false, "kinetic_energy": "O 71%, P 29%", "motion": "stretches P–O"}, {"frequency_cm-1": 1061, "symmetry": "Bu (⊥ b)", "relative_intensity": 25, "raman_active": false, "kinetic_energy": "O 93%", "motion": "stretches P–O antisymmetrically"}, {"frequency_cm-1": 1064, "symmetry": "Bg", "relative_intensity": null, "raman_active": true, "kinetic_energy": "O 97%", "motion": "stretches P–O antisymmetrically"}, {"frequency_cm-1": 1068, "symmetry": "Ag", "relative_intensity": null, "raman_active": true, "kinetic_energy": "O 75%, P 25%", "motion": "stretches P–O"}, {"frequency_cm-1": 1127, "symmetry": "Bg", "relative_intensity": null, "raman_active": true, "kinetic_energy": "O 59%, P 41%", "motion": "stretches P–O antisymmetrically"}, {"frequency_cm-1": 1144, "symmetry": "Ag", "relative_intensity": null, "raman_active": true, "kinetic_energy": "O 65%, P 35%", "motion": "stretches P–O antisymmetrically"}, {"frequency_cm-1": 1159, "symmetry": "Au (∥ b)", "relative_intensity": 87, "raman_active": false, "kinetic_energy": "O 64%, P 36%", "motion": "stretches P–O antisymmetrically"}, {"frequency_cm-1": 1164, "symmetry": "Bu (⊥ b)", "relative_intensity": 11, "raman_active": false, "kinetic_energy": "O 61%, P 39%", "motion": "stretches P–O antisymmetrically"}, {"frequency_cm-1": 1190, "symmetry": "Bg", "relative_intensity": null, "raman_active": true, "kinetic_energy": "O 62%, P 38%", "motion": "stretches P–O antisymmetrically"}]}, "ground_state": {"method": "r²SCAN", "program": "dft", "energy_above_hull_meV_per_atom": 0, "magnetic_order": "antiferromagnetic"}, "notes_on_the_results": {"notes": ["The second strongest line, at 1159 cm⁻¹, is 87% as strong as the strongest, so a small error could make them change places.", "The Born charges, as means over directions and each element's atoms, are 2.17 for Cu, 4.05 for P and −1.78 for O. A line's dipole needn't follow from the mean Born charges, since their principal values run from 1.59 to 2.68 for Cu and from −3.72 to −0.93 for O.", "The remaining notes are on the crystal's structure and ground state.", "Without a U, the gap in r²SCAN of a compound with moments on an open d shell can be several times too narrow."]}, "run_times": {"this_property": ["r²SCAN finite-difference Γ-point phonons with their ground state (44 atoms, 30 k-points, spin-polarised): 8.8 min on 16 vCPUs (AMD EPYC).", "r²SCAN single point with Berry-phase polarisation, 34 runs (44 atoms, 4×4×4 k-mesh, spin-polarised): 17 s to 1.8 min each on 16 vCPUs, summing to 33 min.", "HSE06 single point (44 atoms, 12 k-points, spin-polarised): 55 s on 16 vCPUs (AMD EPYC).", "HSE06 DFPT permittivity and Born charges with their ground state (44 atoms, 12 k-points, further k-points of its own for the field's response, spin-polarised): 19 min on 32 vCPUs (Intel Xeon).", "Together these used 22 vCPU-hours."]}}